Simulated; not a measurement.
{"formula": "TbCd", "space_group": "Pm-3m", "property": "plasma frequency and Fermi velocity", "method": {"name": "r²SCAN", "program": "Our DFT code and BoltzTraP2 26.3.1", "known_error": "In our tests on 28 metals, its plasma frequencies missed the measured ones by 13% in the median and were mostly too high, most of all in the magnets Fe and FeSn, at 1.7 and 2.6 times the measured."}, "notes": ["BoltzTraP2 interpolated the bands from 146 irreducible k-points. The sums over the Fermi surface are at 300 K, without spin–orbit coupling. The plasma frequency is Drude's, unscreened. All electrons are taken to have one mean free path λ, which isn't calculated. Correlations that make electrons heavier are left out.", "These are the figures of the magnetic order that is given, and can change much with that order.", "The remaining notes are on the crystal's structure and ground state.", "Tb is calculated as trivalent, with its 4f electrons held in the core, so their moment and levels are left out. Its PAW file is pslibrary's, regenerated with an added f projector that was set by agreement with VASP."], "caution": "The crystal's structure or ground state is in some doubt; see the notes after the results.", "structure": {"cell": {"a": 3.738}, "sites": [["Tb", "1a", 0, 0, 0], ["Cd", "1b", 0.5, 0.5, 0.5]], "relaxed_in": "r²SCAN", "starting_structure": "a measured one from the Crystallography Open Database"}, "values": {"plasma_frequency_eV": 4.02, "rms_fermi_velocity_1e5_m_per_s": 3.8, "resistivity_times_mean_free_path_1e-16_ohm_m2": 13.2, "spin_polarisation_of_current_percent": -6}, "ground_state": {"method": "r²SCAN", "program": "our DFT code", "energy_above_hull_meV_per_atom": 0, "magnetic_order_without_4f_moments": "ferromagnetic", "kind_of_order_is_decided_in_this_method": false}, "notes_on_the_results": {"notes": ["The mean plasma frequency is 2.76 eV for the majority spin and 2.92 eV for the minority spin, which add in squares. In these sums the two spins have 0.68 and 0.44 states per eV and atom, with root-mean-square velocities of 3.35 and 4.41 × 10⁵ m/s. With one relaxation time, the current's spin polarisation is 6%, in favour of the minority spin.", "The remaining notes are on the crystal's structure and ground state.", "DFT often gives a metal weak moments, outside its 4f shells, that the real one lacks, so this one's may not be real."]}, "run_times": {"this_property": ["Our DFT code, r²SCAN single point with band energies, 3 runs (2 atoms, 4,394 k-points, spin-polarised): from 11 s (bands at 60 k-points) to 20 s (bands at 320 k-points) on 4 vCPUs (AMD EPYC), summing to 44 s.", "BoltzTraP2, band interpolation and Boltzmann transport, 2 runs (2 atoms, 6 bands): 8 s (146 irreducible k-points) and 9 s (60 irreducible k-points) on 4 vCPUs (AMD EPYC).", "Together these used 4.1 vCPU-minutes."]}}